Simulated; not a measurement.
{"formula": "LaCuS2", "space_group": "P2_1/c", "property": "point defect", "of": {"defect": "S vacancy", "site": ["S", "4e", 0.4156, 0.1173, 0.725]}, "method": {"name": "DD-RSH-CAM supercell at one k-point, with the atoms held where r²SCAN left them after a search in PBEsol, and corrected for its size", "program": "VASP 6.6.1, with our DFT code for the band gap and the permittivities, our DFT code for the step to the valence-band top, and pydefect 0.10.1 for the correction", "known_error": "Seven anion vacancies' levels were 0.2 eV from measured ones on average. Any check of this hybrid's levels against measurement, here or in the notes, used r²SCAN's step from the supercell's highest filled level to the valence-band top. None was repeated with the hybrid's own step, which is used here. That step is calculated in our DFT code, and is taken to be the same in VASP."}, "notes": ["Only the nearest neighbours are listed, so longer bonds may be left out.", "The remaining notes are on the crystal's structure and ground state.", "A real form can lie above another if it is made at high pressure or temperature. DFT can also misrank two forms, as r²SCAN puts rutile above anatase, and hcp Co above bcc.", "r²SCAN puts Cu's and Ag's filled d levels too high, so such a compound's gap is typically 0.6 to 1.1 eV too narrow, and can close."], "caution": "Some of these results are doubtful; see the notes after them.", "structure": {"cell": {"a": 6.618, "b": 7.311, "c": 6.929, "beta": 98.05}, "sites": [["La", "4e", 0.1898, 0.0534, 0.301], ["Cu", "4e", 0.4258, 0.6608, 0.4496], ["S", "4e", 0.092, 0.7261, 0.4984], ["S", "4e", 0.4156, 0.1173, 0.725]], "relaxed_in": "r²SCAN", "starting_structure": "a measured one from the Crystallography Open Database"}, "values": {"host_band_gap_eV": 2.46, "stable_charges": [2, 0, -1, -2], "further_charges_may_be_stable": true, "transition_levels": [{"charges": "+2/0", "above_valence_band_eV": 1.39, "below_conduction_band_eV": 1.07}, {"charges": "0/-1", "above_valence_band_eV": null, "below_conduction_band_eV": null}, {"charges": "-1/-2", "above_valence_band_eV": null, "below_conduction_band_eV": null}]}, "ground_state": {"method": "r²SCAN", "program": "our DFT code", "energy_above_hull_meV_per_atom": 12, "magnetic_order": "none"}, "notes_on_the_results": {"notes": ["Charges from +2 to −2 were calculated, in a supercell of 48 atoms whose images lie 9.9 Å apart. There, at one mean-value k-point, away from Γ, VASP relaxed 13 defect structures with PBEsol, and then, with r²SCAN, the best at each charge that the defect held. A relaxation stops, often at its first step in the second functional, once it is predicted to gain under 4 meV more in the first or 8 meV in the second, and that gain is counted. One that runs out of steps may have up to 50 meV left. The size correction (after Kumagai and Oba) uses a static permittivity of 16.2 to 20.0 by axis. Of two sites it is on the one that is lowest at a charge of +2, by 0.12 eV in PBEsol. Its other charges were started only there, and on another site its levels may differ.", "VASP then ran DD-RSH-CAM on five of the defect's structures and on the perfect cell, with the atoms held. Those are the states that were stable in r²SCAN or might become so, and the hybrid hasn't tested any other charge. The valence-band top is the perfect cell's highest level, moved by DD-RSH-CAM's own step from its k-point to the true top, and the gap of 2.5 eV is DD-RSH-CAM's by our DFT code. The step from the perfect cell's highest filled level to the valence-band top is 0.36 eV, by two DD-RSH-CAM runs in our DFT code on r²SCAN's structures: the perfect supercell at its one k-point, and the crystal's own cell on a k-mesh. Having only one k-point shifts that level, usually downwards through the exact exchange, and counting the step from it cancels that error. DD-RSH-CAM's share of exact exchange falls from 100% at short range to 12% at long range, which is the inverse of the crystal's electronic permittivity, and is half way between at 0.4 Å. In our tests DD-RSH-CAM gives Cu₂O its measured gap, but makes those of CuCl, CuBr and CuI 0.5 to 0.8 eV too wide.", "As the Fermi level rises through the gap, the defect's charge goes from +2 to 0, then −1, then −2. (+2/0) lies 1.39 eV above the valence-band top and 1.07 eV below the conduction-band bottom. It takes more than one electron at once, but there the charge +1 lies 0.03 eV higher, so near that a negative U isn't shown.", "At a charge of +2, one Cu atom nearby moves 1.3 Å away from the site, and then has 4 S at 2.25 to 2.43 Å. At a charge of 0, its 3 nearest Cu (at first 2.36 to 2.56 Å away) move by up to 0.3 Å outwards and 0.4 Å inwards. At a charge of −1, with one unpaired electron and 58% of the atoms' spin on one Cu and three La, its 3 nearest Cu (at first 2.36 to 2.56 Å away) move by up to 0.3 Å inwards. At a charge of −2, its 3 nearest Cu (at first 2.36 to 2.56 Å away) move about 0.2 Å inwards.", "Much of the conduction-band bottom lies on La, whose 4f levels r²SCAN misplaces, so the defect's levels are less sure than usual. That near the conduction-band bottom, and at so high a charge, (−1/−2) may not lie in the gap at all, given the error of the correction for the cell's size.", "The charge −1 is stable by only 0.10 eV, which is within this method's error, so it may not be stable at all.", "Separate calculations, on this crystal or similar ones, suggest that, at a charge of −2, the vacancy may have a lower structure than this search found, in which an atom of another element has left its own site for the empty one. So the values that this is estimated to change most aren't given, and others may be off by some tenths of an eV. The other values and notes are for the structures that were found, which may persist behind a barrier that wasn't calculated.", "The remaining notes are on the crystal's structure and ground state.", "The crystal lies 12 meV per atom above another structure of this formula, one from our own calculations in space group Pnma."]}, "run_times": {"this_property": ["Our DFT code, r²SCAN DFPT permittivity and Born charges with their ground state (16 atoms, 48 k-points, 5×5×5 k-mesh for the density and further k-points of its own for the field's response): 87 s on 16 vCPUs (AMD EPYC).", "Our DFT code, RPA@r²SCAN dielectric matrix at one q-point with its ground state (16 atoms, 2 k-points, 1,385 empty bands, 150 eV screening cutoff): 40 s on 16 vCPUs (AMD EPYC).", "Our DFT code, DD-RSH-CAM single point (16 atoms, 36 k-points): 2.4 min on 16 vCPUs (AMD EPYC).", "Our DFT code, r²SCAN single point (16 atoms, 36 k-points): 17 s on 4 vCPUs (AMD EPYC).", "Our DFT code, HSE06 single point (16 atoms, 36 k-points): 2.6 min on 16 vCPUs (AMD EPYC).", "Our DFT code, r²SCAN single point with band energies (16 atoms, 60 k-points, bands at 4 k-points): 18 s on 4 vCPUs (AMD EPYC).", "Our DFT code, r²SCAN DFPT Γ-point phonons, permittivity and Born charges with their ground state (16 atoms, 48 k-points, 5×5×5 k-mesh for the density and further k-points of its own for the field's response): 2.1 min on 16 vCPUs (AMD EPYC).", "pydefect, finite-size charge corrections, 18 runs: 2 to 3 s each on 4 vCPUs, summing to 39 s.", "Our DFT code, DD-RSH-CAM single point of the perfect supercell for the step to the valence-band top (48 atoms, 1 k-point): 58 s on 16 vCPUs (Intel Xeon).", "Our DFT code, DD-RSH-CAM single point with band edges for the step to the valence-band top (16 atoms, 64 k-points): 1.9 min on 16 vCPUs (Intel Xeon).", "Its runs, timed or not, include those on the perfect crystal, and the semilocal search for the defect's structures."]}}